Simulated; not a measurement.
{"formula": "Sr6Mn5O15", "space_group": "R32", "property": "band gap and magnetic moments under pressure", "method": {"name": "r²SCAN+U (U = 1.7 eV on Mn), from cells of slightly less and more volume with the shape and atoms relaxed, at 0 K", "program": "dft", "known_error": "In our tests of r²SCAN on nine mostly stiff crystals without moments, the gap's dE/d ln V was on average 1.0 eV from the measured one and its dE/dP 7 meV per GPa, though a soft crystal's error per GPa can be many times that, and those tests say nothing of a magnet's slopes."}, "notes": ["The remaining notes are on the crystal's structure and ground state.", "In our tests on oxides, the gap in r²SCAN with a U missed measured ones by 0.5 eV on average, and was about as often too wide as too narrow.", "r²SCAN+U can choose the wrong magnetic order, or give one to a crystal that really has none."], "caution": "Some of these results are doubtful; see the notes after them.", "structure": {"cell": {"a": 9.561, "c": 12.683}, "sites": [["Sr", "9d", 0.3546, 0, 0], ["Sr", "9e", 0.6679, 0, 0.5], ["Mn", "3a", 0, 0, 0], ["Mn", "6c", 0, 0, 0.2057], ["Mn", "6c", 0, 0, 0.4037], ["O", "9e", 0.1523, 0, 0.5], ["O", "18f", 0.0116, 0.1635, 0.1246], ["O", "18f", 0.0095, 0.8484, 0.6868]], "relaxed_in": "r²SCAN+U (U = 1.7 eV on Mn)", "starting_structure": "a guess, made by putting other elements into another crystal's structure, and relaxing or resizing it with learned potentials"}, "values": {"gap_slope_with_pressure_meV_per_GPa": 2.6, "gap_slope_with_log_volume_eV": -0.28, "least_direct_gap_slope_with_log_volume_eV": -0.37, "log_moment_slope_with_log_volume": 0.26, "hydrostatic_bulk_modulus_GPa": 110}, "ground_state": {"method": "r²SCAN+U", "program": "dft", "energy_above_hull_meV_per_atom": 17, "band_gap_eV": 1.59, "magnetic_order": "antiferromagnetic"}, "notes_on_the_results": {"notes": ["With 2% less and more volume (steps of 0.02 in ln V), and the shape and atoms relaxed, in the same magnetic order, the pressure changes by +2.29 and −2.10 GPa, which is a bulk modulus of 110 GPa. Each 1% of volume changes a by 0.38% and c by 0.24%.", "The r²SCAN+U gap changes by +4 meV when squeezed and by −7 meV when stretched, so dE/d ln V is −0.28 eV and dE/dP is 2.6 meV per GPa.", "The least direct gap changes by +6 meV when squeezed and by −9 meV when stretched, so its dE/d ln V is −0.37 eV and its dE/dP is 3.4 meV per GPa.", "The integral of the spin density's size, which is 0.68 μB per atom, changes by −0.52% when squeezed and by +0.53% when stretched, so d ln m/d ln V is 0.26.", "A slope of under 1 eV in the volume is within the method's error, so even its sign is unsure."]}, "run_times": {"this_property": ["r²SCAN+U relaxation in a fixed cell, 5 runs (52 atoms, 4×4×4 k-mesh, spin-polarised): from 36 s (1 step) to 1.8 min (6 steps) on 16 vCPUs (AMD EPYC), summing to 5.5 min.", "r²SCAN+U single point with band energies, 3 runs (52 atoms, 4×4×4 k-mesh, bands at 22 k-points, spin-polarised): 70 to 78 s each on 16 vCPUs (AMD EPYC), summing to 3.7 min.", "Together these used 2.5 vCPU-hours."]}}